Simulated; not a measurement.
{"material": "Au(001) on Y₂SiO₅(−111) (X2 oxyorthosilicate structure)", "family": "metal films on oxides and halides", "design": {"metal": "Au(001)", "substrate": "Y2SiO5(-111)"}, "interface": "Au(001) on Y₂SiO₅(−111) (X2 oxyorthosilicate structure)", "metal_structure": "fcc", "model": "A clean film on a clean face, at 0 K. It is strained to a common cell with at least six of its atoms to a layer, and never to a smaller one or a multiple of that, even where the two lattices match, so it usually meets the face at many different sites. The work of adhesion is the work to part them, or twice the metal's surface energy if that is less. The contact angle follows from it by the Young–Dupré equation.", "method": "r²SCAN+rVV10 with PAW at 450 eV, in the DFT code. The learned potential PET-MAD searched for the face's reconstruction and the film's placing, and DFT relaxed the lowest that it found, with the ceramic's lower half held and the film's outer layers rigid. There is no dipole correction. Each material's crystal and surface energy, and an insulator's band edges, were calculated once beforehand, and aren't among this design's timed runs.", "check_against_measurements": {"summary": "The work of adhesion was compared with published wetting, mostly read at second hand (Harding 1970, Ogino 1973, Li 1992, Gladkikh 2015, and others). Nearly all is of liquid drops, whose works were divided by 0.78, the median ratio of the liquids' measured tensions to the calculated surface energies. On 46 pairs, changes were 0.73 J/m² off, against 0.84 for predicting none, but changes of substrate alone were no better than predicting none, and Fe, Co and Ni on silica came out about 1 J/m² too low. So the least change is supported only for a change of metal. A single contact angle, fitted to all pairs, does better, at 0.60. Pairs that reacted in the laboratory were left out, though some are allowed here, such as Ti on MgO. The angle was not scored, and the height and the barrier are unchecked. Three pairs that were found later, on Y₂O₃ and BaTiO₃, were missed by 0.4 to 0.6 J/m², and leave those figures nearly as they are. Only 16 of the listed crystals were compared, so the rest are unchecked, as are films of Sb, Bi and compounds.", "properties": {"work of adhesion": {"bar": "missed, with an error in a change of 0.73 J/m² where at most 0.45 was allowed, and 73% of signs right where 80% were needed", "least_change_taken_as_resolved": "0.8 J/m²"}}, "failed": {"a work of adhesion's change between two substrates": "an error in a change of 0.68 J/m², against a bar of 0.45 and 0.60 for predicting no change"}}, "warnings": ["To fit the cell, the film is strained by over 7% in one direction, far more than a thick film would hold. The work to part is that strained film's, while the metal's surface energy, which sets the contact angle and caps the work of adhesion, is the unstrained one."], "caution": "Some of these results are doubtful; see the notes after them.", "work_of_adhesion_J_per_m2": 1.06, "work_to_part_J_per_m2": 1.06, "work_to_part_before_sides_relax_J_per_m2": 1.33, "work_to_part_by_PET_MAD_J_per_m2": 0.71, "contact_angle_degrees": 104, "metal_surface_energy_J_per_m2": 1.39, "ceramic_surface_energy_mean_of_both_faces_J_per_m2": 1.4, "first_layer_above_highest_ceramic_atom_angstrom": 1.77, "first_layer_to_nearest_ceramic_atom": {"Au–O": {"least_angstrom": 2.13, "mean_angstrom": 2.9}, "Au–Y": {"least_angstrom": 3.02, "mean_angstrom": 3.39}, "Au–Si": {"least_angstrom": 3.2, "mean_angstrom": 4.12}}, "in_the_top_angstrom_of_a_cell_of_the_bare_face": "4 O and 2 Y", "area_angstrom2": 75.7, "film_principal_strains": [0.0967, -0.0872], "angle_as_laid_between_film_shortest_in_plane_bond_and_face_shortest_repeat_degrees": 0.0, "k_mesh": [3, 3, 1], "electron_barrier_with_HSE06_edges_eV": 3.6, "ceramic_HSE06_gap_on_its_mesh_eV": 6.59, "barrier_range_over_the_middle_atoms_eV": 0.58, "barrier_definition": "The bulk's HSE06 conduction edge, lined up on the electrostatic potential at the slab's middle atoms, less the slab's r²SCAN+rVV10 Fermi level. The range is the span of those atoms' line-ups. That span is between single sites of a thin, relaxed slab, and isn't the mean's error. In 173 test designs the innermost atoms alone moved the mean by at most about 0.25 eV.", "bulk_HSE06_and_r2SCAN_edges_seconds_on_16_CPUs": 223, "crystals": ["Y₂SiO₅ is indexed in C2/c, with a = 14.403 Å, b = 6.693 Å, c = 10.373 Å, β = 122.2°, as DFT relaxed it. It started from the Crystallography Open Database's entry 1542007, which PET-MAD relaxed first."], "structure_relaxed_by_PET_MAD": {"cell_angstrom": [[0.085, 7.94, 0.0], [-9.538, 0.0, 0.0], [0.0, 0.0, 30.124]], "elements": ["O", "O", "Y", "O", "O", "Y", "O", "Si", "O", "Y", "Y", "O", "O", "O", "Si", "O", "O", "Si", "O", "O", "O", "Y", "Y", "O", "Si", "O", "Y", "O", "O", "Y", "O", "O", "O", "O", "Y", "O", "O", "Y", "O", "Si", "O", "Y", "Y", "O", "O", "O", "Si", "O", "O", "Si", "O", "O", "O", "Y", "Y", "O", "Si", "O", "Y", "O", "O", "Y", "O", "O", "Au", "Au", "Au", "Au", "Au", "Au", "Au", "Au", "Au", "Au", "Au", "Au", "Au", "Au", "Au", "Au", "Au", "Au", "Au", "Au", "Au", "Au", "Au", "Au", "Au", "Au", "Au", "Au", "Au", "Au", "Au", "Au", "Au", "Au", "Au", "Au"], "positions_angstrom": [[-7.999, 5.93, 5.5], [-3.49, 0.671, 5.676], [-0.515, 5.414, 5.823], [-5.55, 6.91, 6.27], [-6.074, 1.439, 6.547], [-7.879, 0.114, 6.346], [-2.186, 4.026, 6.318], [-4.835, 0.364, 6.511], [-0.557, 7.296, 6.732], [-6.557, 5.156, 7.059], [-1.949, 1.122, 7.151], [-9.173, 1.95, 7.126], [-9.205, 4.611, 7.642], [-4.619, 4.204, 7.642], [-2.986, 4.218, 7.715], [-4.214, 0.438, 8.06], [-7.638, 6.921, 8.176], [-8.74, 3.122, 8.179], [-7.147, 3.366, 8.405], [-2.71, 2.829, 8.592], [-2.463, 5.534, 8.537], [-0.366, 6.321, 9.042], [-5.153, 2.339, 9.008], [-1.608, 0.215, 9.237], [-7.025, 7.272, 9.664], [-9.395, 2.911, 9.652], [-3.55, 7.168, 9.814], [-5.685, 6.387, 9.869], [-6.86, 0.904, 9.85], [-1.734, 2.018, 10.497], [-8.217, 6.623, 10.564], [-3.86, 1.212, 10.728], [-5.67, 3.306, 10.979], [-1.206, 5.777, 11.122], [-7.771, 2.465, 11.177], [-2.67, 3.596, 11.85], [-3.726, 6.069, 11.85], [-5.857, 5.291, 11.914], [-0.131, 1.493, 12.025], [-2.393, 5.162, 12.061], [-7.883, 4.297, 12.451], [-4.386, 2.169, 12.631], [-9.054, 6.151, 12.697], [-6.917, 6.934, 13.138], [-6.849, 1.684, 13.109], [-2.372, 1.257, 13.421], [-0.752, 1.368, 13.526], [-1.83, 5.488, 13.573], [-5.236, 4.027, 13.715], [-6.492, 0.302, 13.974], [-4.87, 0.423, 14.016], [-0.247, 7.84, 14.12], [-0.212, 2.574, 14.48], [-7.581, 3.401, 14.506], [-2.896, 7.302, 14.656], [-8.804, 5.233, 14.912], [-4.726, 4.38, 15.264], [-7.263, 0.455, 15.397], [-1.34, 4.316, 15.438], [-3.404, 3.473, 15.587], [-4.361, 5.926, 15.37], [-8.888, 7.087, 16.014], [-6.074, 3.902, 16.054], [-1.487, 6.422, 16.181], [-12.404, 11.124, 17.878], [-9.473, 11.607, 18.084], [-16.175, 11.35, 18.076], [-13.077, 8.413, 17.975], [-10.252, 8.968, 18.044], [-15.986, 8.43, 17.939], [-14.446, 14.016, 18.594], [-11.313, 13.932, 18.44], [-17.481, 13.956, 18.702], [-15.918, 12.51, 20.584], [-12.856, 12.517, 20.368], [-9.699, 12.668, 20.6], [-14.492, 10.019, 19.953], [-11.595, 10.018, 20.209], [-8.027, 9.946, 19.972], [-16.028, 7.534, 20.566], [-12.798, 7.391, 20.569], [-9.674, 7.609, 20.422], [-14.381, 11.355, 22.574], [-11.202, 11.355, 22.574], [-17.56, 11.355, 22.574], [-14.41, 8.708, 22.574], [-11.23, 8.708, 22.574], [-17.589, 8.708, 22.574], [-14.353, 14.002, 22.574], [-11.174, 14.002, 22.574], [-17.532, 14.002, 22.574], [-15.957, 12.679, 24.624], [-12.778, 12.679, 24.624], [-9.598, 12.679, 24.624], [-15.985, 10.032, 24.624], [-12.806, 10.032, 24.624], [-9.627, 10.032, 24.624], [-16.013, 7.385, 24.624], [-12.834, 7.385, 24.624], [-9.655, 7.385, 24.624]]}, "structure_relaxed_by_DFT": {"cell_angstrom": [[0.085, 7.94, 0.0], [-9.538, 0.0, 0.0], [0.0, 0.0, 30.124]], "elements": ["O", "O", "Y", "O", "O", "Y", "O", "Si", "O", "Y", "Y", "O", "O", "O", "Si", "O", "O", "Si", "O", "O", "O", "Y", "Y", "O", "Si", "O", "Y", "O", "O", "Y", "O", "O", "O", "O", "Y", "O", "O", "Y", "O", "Si", "O", "Y", "Y", "O", "O", "O", "Si", "O", "O", "Si", "O", "O", "O", "Y", "Y", "O", "Si", "O", "Y", "O", "O", "Y", "O", "O", "Au", "Au", "Au", "Au", "Au", "Au", "Au", "Au", "Au", "Au", "Au", "Au", "Au", "Au", "Au", "Au", "Au", "Au", "Au", "Au", "Au", "Au", "Au", "Au", "Au", "Au", "Au", "Au", "Au", "Au", "Au", "Au", "Au", "Au", "Au", "Au"], "positions_angstrom": [[-7.999, 5.93, 5.5], [-3.49, 0.671, 5.676], [-0.515, 5.414, 5.823], [-5.55, 6.91, 6.27], [-6.074, 1.439, 6.547], [-7.879, 0.114, 6.346], [-2.186, 4.026, 6.318], [-4.835, 0.364, 6.511], [-0.557, 7.296, 6.732], [-6.557, 5.156, 7.059], [-1.949, 1.122, 7.151], [-9.173, 1.95, 7.126], [-9.205, 4.611, 7.642], [-4.619, 4.204, 7.642], [-2.986, 4.218, 7.715], [-4.214, 0.438, 8.06], [-7.638, 6.921, 8.176], [-8.74, 3.122, 8.179], [-7.147, 3.366, 8.405], [-2.71, 2.829, 8.592], [-2.463, 5.534, 8.537], [-0.366, 6.321, 9.042], [-5.153, 2.339, 9.008], [-1.608, 0.215, 9.237], [-7.025, 7.272, 9.664], [-9.395, 2.911, 9.652], [-3.55, 7.168, 9.814], [-5.685, 6.387, 9.869], [-6.86, 0.904, 9.85], [-1.734, 2.018, 10.497], [-8.217, 6.623, 10.564], [-3.86, 1.212, 10.728], [-5.682, 3.287, 10.973], [-1.208, 5.785, 11.12], [-7.775, 2.449, 11.184], [-2.646, 3.594, 11.87], [-3.75, 6.036, 11.802], [-5.896, 5.296, 11.859], [-0.117, 1.393, 11.981], [-2.4, 5.173, 12.059], [-7.917, 4.309, 12.414], [-4.374, 2.185, 12.635], [-9.068, 6.187, 12.692], [-6.914, 6.937, 13.132], [-6.873, 1.68, 13.153], [-2.365, 1.226, 13.366], [-0.748, 1.347, 13.482], [-1.849, 5.529, 13.569], [-5.276, 4.08, 13.629], [-6.482, 0.287, 13.986], [-4.86, 0.428, 14.015], [-0.246, 7.855, 14.159], [-0.219, 2.614, 14.353], [-7.618, 3.45, 14.46], [-2.876, 7.345, 14.706], [-8.832, 5.256, 14.879], [-4.728, 4.399, 15.154], [-7.22, 0.373, 15.443], [-1.374, 4.27, 15.387], [-3.436, 3.432, 15.393], [-4.343, 5.929, 15.365], [-8.923, 7.063, 16.053], [-6.075, 3.922, 15.954], [-1.49, 6.34, 16.21], [-12.837, 11.186, 17.814], [-9.009, 11.445, 17.862], [-15.756, 11.058, 17.912], [-13.067, 8.312, 17.733], [-10.615, 9.385, 17.326], [-15.864, 8.062, 17.711], [-14.157, 13.726, 18.42], [-11.033, 13.547, 18.368], [-17.354, 13.816, 18.635], [-15.766, 12.272, 20.372], [-12.617, 12.315, 20.311], [-9.473, 12.418, 20.398], [-14.339, 9.729, 19.845], [-11.416, 9.805, 19.911], [-7.762, 9.686, 19.76], [-15.795, 7.28, 20.34], [-12.59, 7.213, 20.301], [-9.664, 7.629, 19.854], [-14.199, 11.09, 22.306], [-11.02, 11.09, 22.306], [-17.379, 11.09, 22.306], [-14.228, 8.443, 22.306], [-11.049, 8.443, 22.306], [-17.407, 8.443, 22.306], [-14.171, 13.737, 22.306], [-10.992, 13.737, 22.306], [-17.35, 13.737, 22.306], [-15.775, 12.413, 24.356], [-12.596, 12.413, 24.356], [-9.417, 12.413, 24.356], [-15.803, 9.766, 24.356], [-12.624, 9.766, 24.356], [-9.445, 9.766, 24.356], [-15.832, 7.12, 24.356], [-12.652, 7.12, 24.356], [-9.473, 7.12, 24.356]]}, "notes_on_the_results": {"warnings": ["The first layer's atoms have moved sideways against one another by 0.8 Å in rms, so that layer has turned or rearranged under the rest of the film, and the results are for that structure. In PET-MAD this placing takes 0.71 J/m² to part, against a median of 0.65 for all 16."]}, "run_times": ["search of a film's placings with PET-MAD (100 atoms): 114 s on 16 vCPUs (AMD EPYC).", "r²SCAN+rVV10 relaxation of a slab, 5 runs (36 to 100 atoms): 40 to 835 s each on 16 vCPUs (AMD EPYC, Intel Xeon).", "r²SCAN+rVV10 levels of a slab (100 atoms): 62 s on 16 vCPUs (AMD EPYC)."]}